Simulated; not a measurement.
{"formula": "V6PtGe", "space_group": "Pm-3", "property": "Bader charges", "method": {"name": "r²SCAN, with Bader's analysis of the density", "program": "our DFT code", "known_error": "In our tests on over 100 crystals, our DFT code's and VASP's mean charges of an element differed by 0.01 e in the median, and by about 0.3 e at most, in perchlorates, where our DFT code's match a calculation with all the electrons."}, "notes": ["A Bader charge is not an oxidation state: in a salt it's usually smaller, and in an alloy it also counts how the atoms share the space.", "Our own script averages the atoms' charges, and gives any maximum of the density on a bond between two like atoms of a non-metal or metalloid to those atoms.", "Electrons between the atoms, as in an electride, count as an atom's unless the density has a maximum there.", "The values leave out spin–orbit coupling."], "caution": "The crystal's structure or ground state is in some doubt; see the notes after the results.", "structure": {"cell": {"a": 4.774}, "sites": [["V", "6f", 0.2498, 0, 0.5], ["Pt", "1a", 0, 0, 0], ["Ge", "1b", 0.5, 0.5, 0.5]], "relaxed_in": "r²SCAN", "starting_structure": "a calculated one, made by putting other elements into a structure from the Materials Project or the Crystallography Open Database and relaxing it with the learned potential PET-OMat"}, "values": {"mean_charges_e": {"V": 0.62, "Pt": -2.33, "Ge": -1.42}, "mean_basin_volumes_Å3": {"V": 11.3, "Pt": 22.3, "Ge": 18.8}}, "ground_state": {"method": "r²SCAN", "program": "our DFT code", "energy_above_hull_meV_per_atom": 17, "magnetic_order": "antiferromagnetic", "kind_of_order_is_decided_in_this_method": false}, "notes_on_the_results": {"notes": ["The remaining notes are on the crystal's structure and ground state.", "The magnetic order is undecided, since the lowest states are too close to rank with confidence. DFT often gives a metal weak moments that the real one lacks, so this one's may not be real.", "In its magnetic order, a distortion strains the crystal by up to 0.3% and shifts atoms by up to 0.01 Å, which is averaged out in the structure that is given."]}, "run_times": {"this_property": ["Our DFT code, r²SCAN single point with Bader charges (8 atoms, 864 k-points, spin-polarised): 60 s on 16 vCPUs (AMD EPYC)."]}}